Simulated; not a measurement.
{"formula": "Fe5NiSi2", "space_group": "P-4m2", "property": "band gap", "method": {"name": "HSE06, without phonons or spin–orbit coupling", "program": "dft", "known_error": "In our tests HSE06 closed several narrow gaps, of up to 0.3 eV, and an optical one of 0.75 eV. A zero can also be false where the real crystal has a lower symmetry."}, "notes": ["The remaining notes are on the crystal's structure and ground state.", "r²SCAN can give a metal moments that are too large, or that the real one lacks, and can choose the wrong order."], "values": {"band_gap_eV": 0.0}, "structure": {"cell": {"a": 3.98, "c": 5.596}, "sites": [["Fe", "1a", 0, 0, 0], ["Fe", "1b", 0.5, 0.5, 0], ["Fe", "1c", 0.5, 0.5, 0.5], ["Fe", "2g", 0, 0.5, 0.244], ["Ni", "1d", 0, 0, 0.5], ["Si", "2g", 0, 0.5, 0.7456]], "relaxed_in": "r²SCAN", "starting_structure": "a guess, made by putting other elements into another crystal's structure, and relaxing or resizing it with learned potentials"}, "ground_state": {"method": "r²SCAN", "program": "dft", "energy_above_hull_meV_per_atom": 0, "band_gap_eV": 0.0, "magnetic_order": "ferromagnetic"}, "notes_on_the_results": {"notes": ["Neither spin has a gap at the Fermi level in HSE06."]}, "run_times": {"this_property": ["HSE06 single point with band energies (8 atoms, 245 k-points, bands at 9 k-points, spin-polarised): 57 s on 16 vCPUs (AMD EPYC).", "HSE06 single point (8 atoms, 245 k-points, spin-polarised): 40 s on 16 vCPUs (AMD EPYC).", "Together these used 26 vCPU-minutes."]}}